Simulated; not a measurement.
{"series": "Core levels after adsorption of CO2 on monoclinic HfO₂(001)", "what_changes": "how the surface is ended", "about": "These values are gathered from the members' own records, and the series may have further members that aren't given here. A pair of members is compared in the methods that have both. The methods disagree on it if two put it in opposite orders, each by more than any stated margin, and it's otherwise too close to tell if one is within that margin. Signs are counted likewise. A percentage is null where the mean size is within the margin. Agreement between methods doesn't show that they're right.", "quantities": [{"quantity": "O 1s binding energy from the clean face's vacuum level, in eV", "methods_and_checks": ["Plane-wave PAW DFT in VASP 6.6.1, as the difference of total energies with and without a core hole, corrected on a surface for the hole's periodic images. Each functional takes the same structure, which r²SCAN+rVV10 in our DFT code relaxed, mostly from a learned potential's proposal. Each element's binding energies are tied to one measured line, so the functionals' agreement on their size shows little, and it's their changes between members that test them. The runs have a frozen core, and on our test molecules r²SCAN's 2p shifts of Al, Si, P and S were on average 6 to 7% larger than all-electron PySCF's, by up to 0.6 eV, and some metals' were off by as large a share or more. A small shift whose initial- and final-state parts nearly cancel can be off by a larger one. A member with unlike atoms of an element gives the sort that its note names. Unless the quantity names an element, that atom can be of another element from one member to the next, as the one that binds comes first. Outside metals each face has its own zero, its vacuum level, so a change of binding energy between faces includes that of their potentials, and spectra wouldn't show it as it stands. Members can differ in their site and coverage, and their own records have the known errors."], "members": [{"member": "bare monoclinic HfO₂(001)", "note": "1s of O in CO2, bonded to C, and to 2 Hf of the surface; its sort is unchecked against measurements", "r²SCAN": 538.47, "HSE06": 538.49, "PBEsol": 538.47}, {"member": "fluorinated monoclinic HfO₂(001), with 7.6 bridging F per nm²", "note": "1s of O in CO2, bonded to C, and to Hf of the surface; its sort is unchecked against measurements", "r²SCAN": 541.12, "HSE06": 541.13, "PBEsol": 540.98}, {"member": "aminated monoclinic HfO₂(001), with 3.8 bridging NH₂ and 3.8 bridging OH per nm²", "note": "1s of O in CO2, bonded to C, and to Hf of the surface; its sort is unchecked against measurements", "r²SCAN": 535.87, "HSE06": 535.85, "PBEsol": 535.92}, {"member": "hydroxylated monoclinic HfO₂(001), with 7.6 bridging OH per nm²", "note": "1s of O in CO2, bonded to C, and to 2 Hf of the surface; its sort is unchecked against measurements", "r²SCAN": 536.8, "HSE06": 536.86, "PBEsol": 536.86}], "agreement": {"margin": 0.1, "all methods": {"on_each_member's_sign": {"agree": 4, "disagree": 0}, "on_each_pair's_order": {"agree": 6, "disagree": 0}}, "HSE06 against r²SCAN": {"on_each_member's_sign": {"agree": 4, "disagree": 0}, "on_each_pair's_order": {"agree": 6, "disagree": 0}, "mean_difference": 0.0175, "mean_absolute_difference_as_percent_of_the_mean_size": 0.0, "mean_absolute_difference_in_changes_between_members_as_percent_of_their_mean_size": 1.4}, "PBEsol against r²SCAN": {"on_each_member's_sign": {"agree": 4, "disagree": 0}, "on_each_pair's_order": {"agree": 6, "disagree": 0}, "mean_difference": -0.0075, "mean_absolute_difference_as_percent_of_the_mean_size": 0.0, "mean_absolute_difference_in_changes_between_members_as_percent_of_their_mean_size": 3.7}}}, {"quantity": "shift from free CO2's O bonded to C, in eV", "methods_and_checks": ["Plane-wave PAW DFT in VASP 6.6.1, as the difference of total energies with and without a core hole, corrected on a surface for the hole's periodic images. Each functional takes the same structure, which r²SCAN+rVV10 in our DFT code relaxed, mostly from a learned potential's proposal. Each element's binding energies are tied to one measured line, so the functionals' agreement on their size shows little, and it's their changes between members that test them. The runs have a frozen core, and on our test molecules r²SCAN's 2p shifts of Al, Si, P and S were on average 6 to 7% larger than all-electron PySCF's, by up to 0.6 eV, and some metals' were off by as large a share or more. A small shift whose initial- and final-state parts nearly cancel can be off by a larger one. A member with unlike atoms of an element gives the sort that its note names. Unless the quantity names an element, that atom can be of another element from one member to the next, as the one that binds comes first. Outside metals each face has its own zero, its vacuum level, so a change of binding energy between faces includes that of their potentials, and spectra wouldn't show it as it stands. Members can differ in their site and coverage, and their own records have the known errors."], "members": [{"member": "bare monoclinic HfO₂(001)", "note": "1s of O in CO2, bonded to C, and to 2 Hf of the surface; counted from free CO2's O bonded to C; its sort is unchecked against measurements", "r²SCAN": -2.97, "HSE06": -2.93, "PBEsol": -2.96}, {"member": "fluorinated monoclinic HfO₂(001), with 7.6 bridging F per nm²", "note": "1s of O in CO2, bonded to C, and to Hf of the surface; counted from free CO2's O bonded to C; its sort is unchecked against measurements", "r²SCAN": -0.32, "HSE06": -0.29, "PBEsol": -0.45}, {"member": "aminated monoclinic HfO₂(001), with 3.8 bridging NH₂ and 3.8 bridging OH per nm²", "note": "1s of O in CO2, bonded to C, and to Hf of the surface; counted from free CO2's O bonded to C; its sort is unchecked against measurements", "r²SCAN": -5.57, "HSE06": -5.58, "PBEsol": -5.51}, {"member": "hydroxylated monoclinic HfO₂(001), with 7.6 bridging OH per nm²", "note": "1s of O in CO2, bonded to C, and to 2 Hf of the surface; counted from free CO2's O bonded to C; its sort is unchecked against measurements", "r²SCAN": -4.64, "HSE06": -4.56, "PBEsol": -4.56}], "agreement": {"margin": 0.1, "all methods": {"on_each_member's_sign": {"agree": 4, "disagree": 0}, "on_each_pair's_order": {"agree": 6, "disagree": 0}}, "HSE06 against r²SCAN": {"on_each_member's_sign": {"agree": 4, "disagree": 0}, "on_each_pair's_order": {"agree": 6, "disagree": 0}, "mean_difference": 0.035, "mean_absolute_difference_as_percent_of_the_mean_size": 1.2, "mean_absolute_difference_in_changes_between_members_as_percent_of_their_mean_size": 1.6}, "PBEsol against r²SCAN": {"on_each_member's_sign": {"agree": 4, "disagree": 0}, "on_each_pair's_order": {"agree": 6, "disagree": 0}, "mean_difference": 0.005, "mean_absolute_difference_as_percent_of_the_mean_size": 2.1, "mean_absolute_difference_in_changes_between_members_as_percent_of_their_mean_size": 3.9}}}, {"quantity": "C 1s binding energy from the clean face's vacuum level, in eV", "methods_and_checks": ["Plane-wave PAW DFT in VASP 6.6.1, as the difference of total energies with and without a core hole, corrected on a surface for the hole's periodic images. Each functional takes the same structure, which r²SCAN+rVV10 in our DFT code relaxed, mostly from a learned potential's proposal. Each element's binding energies are tied to one measured line, so the functionals' agreement on their size shows little, and it's their changes between members that test them. The runs have a frozen core, and on our test molecules r²SCAN's 2p shifts of Al, Si, P and S were on average 6 to 7% larger than all-electron PySCF's, by up to 0.6 eV, and some metals' were off by as large a share or more. A small shift whose initial- and final-state parts nearly cancel can be off by a larger one. A member with unlike atoms of an element gives the sort that its note names. Unless the quantity names an element, that atom can be of another element from one member to the next, as the one that binds comes first. Outside metals each face has its own zero, its vacuum level, so a change of binding energy between faces includes that of their potentials, and spectra wouldn't show it as it stands. Members can differ in their site and coverage, and their own records have the known errors."], "members": [{"member": "bare monoclinic HfO₂(001)", "note": "1s of C in CO2, bonded to 2 O, and to O and Hf of the surface; its own record has a doubt; its sort is unchecked against measurements. Its energy was slow to settle, probably as electrons drifted into a level that the hole pulls down, so every functional's value may include some or all of that transfer.", "r²SCAN": 295.85, "HSE06": 296.18, "PBEsol": 295.59}, {"member": "fluorinated monoclinic HfO₂(001), with 7.6 bridging F per nm²", "note": "1s of C in CO2, bonded to 2 O; its own record has a doubt; its sort is unchecked against measurements. Its energy was slow to settle, probably as electrons drifted into a level that the hole pulls down, so every functional's value may include some or all of that transfer.", "HSE06": 297.62, "PBEsol": 296.82}, {"member": "aminated monoclinic HfO₂(001), with 3.8 bridging NH₂ and 3.8 bridging OH per nm²", "note": "1s of C in CO2, bonded to 2 O, and to O of the surface; its own record has a doubt; its sort is unchecked against measurements. Its energy was slow to settle, probably as electrons drifted into a level that the hole pulls down, so every functional's value may include some or all of that transfer.", "r²SCAN": 293.59, "HSE06": 293.87, "PBEsol": 293.38}, {"member": "hydroxylated monoclinic HfO₂(001), with 7.6 bridging OH per nm²", "note": "1s of C in CO2, bonded to 2 O, and to O of the surface; its sort is unchecked against measurements", "r²SCAN": 294.25, "HSE06": 294.54, "PBEsol": 294.05}]}, {"quantity": "shift from free CO2's C bonded to 2 O, in eV", "methods_and_checks": ["Plane-wave PAW DFT in VASP 6.6.1, as the difference of total energies with and without a core hole, corrected on a surface for the hole's periodic images. Each functional takes the same structure, which r²SCAN+rVV10 in our DFT code relaxed, mostly from a learned potential's proposal. Each element's binding energies are tied to one measured line, so the functionals' agreement on their size shows little, and it's their changes between members that test them. The runs have a frozen core, and on our test molecules r²SCAN's 2p shifts of Al, Si, P and S were on average 6 to 7% larger than all-electron PySCF's, by up to 0.6 eV, and some metals' were off by as large a share or more. A small shift whose initial- and final-state parts nearly cancel can be off by a larger one. A member with unlike atoms of an element gives the sort that its note names. Unless the quantity names an element, that atom can be of another element from one member to the next, as the one that binds comes first. Outside metals each face has its own zero, its vacuum level, so a change of binding energy between faces includes that of their potentials, and spectra wouldn't show it as it stands. Members can differ in their site and coverage, and their own records have the known errors."], "members": [{"member": "bare monoclinic HfO₂(001)", "note": "1s of C in CO2, bonded to 2 O, and to O and Hf of the surface; counted from free CO2's C bonded to 2 O; its own record has a doubt; its sort is unchecked against measurements. Its energy was slow to settle, probably as electrons drifted into a level that the hole pulls down, so every functional's value may include some or all of that transfer.", "r²SCAN": -1.77, "HSE06": -1.73, "PBEsol": -1.79}, {"member": "fluorinated monoclinic HfO₂(001), with 7.6 bridging F per nm²", "note": "1s of C in CO2, bonded to 2 O; counted from free CO2's C bonded to 2 O; its own record has a doubt; its sort is unchecked against measurements. Its energy was slow to settle, probably as electrons drifted into a level that the hole pulls down, so every functional's value may include some or all of that transfer.", "HSE06": -0.29, "PBEsol": -0.55}, {"member": "aminated monoclinic HfO₂(001), with 3.8 bridging NH₂ and 3.8 bridging OH per nm²", "note": "1s of C in CO2, bonded to 2 O, and to O of the surface; counted from free CO2's C bonded to 2 O; its own record has a doubt; its sort is unchecked against measurements. Its energy was slow to settle, probably as electrons drifted into a level that the hole pulls down, so every functional's value may include some or all of that transfer.", "r²SCAN": -4.04, "HSE06": -4.05, "PBEsol": -3.99}, {"member": "hydroxylated monoclinic HfO₂(001), with 7.6 bridging OH per nm²", "note": "1s of C in CO2, bonded to 2 O, and to O of the surface; counted from free CO2's C bonded to 2 O; its sort is unchecked against measurements", "r²SCAN": -3.37, "HSE06": -3.37, "PBEsol": -3.33}]}, {"quantity": "shift from the substrate's own line, of a surface atom that the species has changed, in eV", "methods_and_checks": ["Plane-wave PAW DFT in VASP 6.6.1, as the difference of total energies with and without a core hole, corrected on a surface for the hole's periodic images. Each functional takes the same structure, which r²SCAN+rVV10 in our DFT code relaxed, mostly from a learned potential's proposal. Each element's binding energies are tied to one measured line, so the functionals' agreement on their size shows little, and it's their changes between members that test them. The runs have a frozen core, and on our test molecules r²SCAN's 2p shifts of Al, Si, P and S were on average 6 to 7% larger than all-electron PySCF's, by up to 0.6 eV, and some metals' were off by as large a share or more. A small shift whose initial- and final-state parts nearly cancel can be off by a larger one. A member with unlike atoms of an element gives the sort that its note names. Unless the quantity names an element, that atom can be of another element from one member to the next, as the one that binds comes first. Outside metals each face has its own zero, its vacuum level, so a change of binding energy between faces includes that of their potentials, and spectra wouldn't show it as it stands. Members can differ in their site and coverage, and their own records have the known errors."], "members": [{"member": "bare monoclinic HfO₂(001)", "note": "4f7/2 of surface Hf bonded to 6 O, and to O of the species; its sort is unchecked against measurements", "r²SCAN": 0.32, "HSE06": 0.33, "PBEsol": 0.3}, {"member": "fluorinated monoclinic HfO₂(001), with 7.6 bridging F per nm²", "note": "4f7/2 of surface Hf bonded to 4 O and 2 F, and to O of the species; its sort is unchecked against measurements", "r²SCAN": 0.23, "HSE06": 0.24, "PBEsol": 0.24}, {"member": "aminated monoclinic HfO₂(001), with 3.8 bridging NH₂ and 3.8 bridging OH per nm²", "note": "4f7/2 of surface Hf bonded to 5 O and N, and to O of the species; its sort is unchecked against measurements", "r²SCAN": 0.05, "HSE06": 0.08, "PBEsol": 0.04}, {"member": "hydroxylated monoclinic HfO₂(001), with 7.6 bridging OH per nm²", "note": "4f7/2 of surface Hf bonded to 6 O, and to O of the species; its sort is unchecked against measurements", "r²SCAN": 0.21, "HSE06": 0.24, "PBEsol": 0.2}], "agreement": {"margin": 0.1, "all methods": {"on_each_member's_sign": {"agree": 3, "disagree": 0, "too_close_to_tell": 1}, "on_each_pair's_order": {"agree": 3, "disagree": 0, "too_close_to_tell": 3}}, "HSE06 against r²SCAN": {"on_each_member's_sign": {"agree": 3, "disagree": 0, "too_close_to_tell": 1}, "on_each_pair's_order": {"agree": 3, "disagree": 0, "too_close_to_tell": 3}, "mean_difference": 0.02, "mean_absolute_difference_as_percent_of_the_mean_size": 9.9, "mean_absolute_difference_in_changes_between_members_as_percent_of_their_mean_size": 9.6}, "PBEsol against r²SCAN": {"on_each_member's_sign": {"agree": 3, "disagree": 0, "too_close_to_tell": 1}, "on_each_pair's_order": {"agree": 3, "disagree": 0, "too_close_to_tell": 3}, "mean_difference": -0.0075, "mean_absolute_difference_as_percent_of_the_mean_size": 6.2, "mean_absolute_difference_in_changes_between_members_as_percent_of_their_mean_size": 10.8}}}]}